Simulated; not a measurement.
{"formula": "Ca3Ag4In7", "space_group": "C2/m", "property": "orbital make-up of the electronic states", "method": {"name": "r²SCAN, with Löwdin's projections of the states", "program": "our DFT code", "known_error": "In our tests on 61 crystals, our DFT code and VASP agreed within 0.05 eV on a centre and 1 point on a share nine times in ten, but another choice of orbitals often changes a share by 10 to 60% of itself, and typically moves a centre by 0.1 eV, or by 0.3 for an early metal's d and 0.7 for a metal's p."}, "notes": ["Our DFT code projects the states on free atoms' orbitals, made orthogonal by Löwdin's method, and our own script averages over energy, so counts and shares are approximate.", "A shell's centre is the mean energy of the middle 80% of its filled states, over all its element's atoms, and its marks are the means around their 10% and 90% points. Its count includes its share of the bonds, so a formally empty shell has one too.", "Energies are from the Fermi level, and states are counted down to −12 eV, or −17 for In 5s and In 5p. A shell may have gaps between its marks, so its centre is a mean and needn't be a level. Weight in a distant band can pull a mark far out, and the centre too.", "Densities of states are of both spins, and are converged to about 5%, except beside narrow peaks and in dips. Those at the Fermi level are averaged over about 0.1 eV, so beside a steep edge they take in its tail.", "The rest of the states lies in shells that aren't named, such as most elements' outer s, or in no orbital, as between the atoms. Most metals' empty p shells aren't projected on, so their neighbours' counts and shares take in part of that weight.", "The empty d shell of Ca is projected on for the shares, and not for the counts.", "The d shell of Ca is wide enough to take in part of the neighbours' states, so its weight at the Fermi level can be too high.", "These states are calculated without spin–orbit coupling, which would split In 5p."], "structure": {"cell": {"a": 17.076, "b": 4.588, "c": 10.551, "beta": 125.52}, "sites": [["Ca", "2a", 0, 0, 0], ["Ca", "4i", 0.3068, 0, 0.3027], ["Ag", "4i", 0.1225, 0, 0.837], ["Ag", "4i", 0.3396, 0, 0.7298], ["In", "2c", 0, 0, 0.5], ["In", "4i", 0.1571, 0, 0.4251], ["In", "4i", 0.323, 0, 0.9741], ["In", "4i", 0.4953, 0, 0.7053]], "relaxed_in": "r²SCAN", "starting_structure": "a calculated one from the Alexandria database"}, "values": {"filled_shells": {"Ag 4d": {"electrons_per_atom": 9.8, "centre_eV": -5.34, "lower_mark_eV": -5.9, "upper_mark_eV": -4.6}, "In 5s": {"electrons_per_atom": 1.3, "centre_eV": -5.6, "lower_mark_eV": -8.3, "upper_mark_eV": -1.6}, "In 5p": {"electrons_per_atom": 2.5, "centre_eV": -2.76, "lower_mark_eV": -6.7, "upper_mark_eV": -0.5}}, "states_at_the_fermi_level_per_eV_per_atom": 0.38, "mean_states_per_eV_per_atom_in_ranges_from_the_fermi_level": {"−1.5 to 0 eV": 0.41, "−0.3 to 0 eV": 0.36, "0 to 0.3 eV": 0.39, "0 to 1.5 eV": 0.39}, "shares_at_the_fermi_level_percent": {"In 5p": 54, "Ca 3d": 23, "In 5s": 9, "Ag 4d": 4, "the rest": 11}, "states_at_the_fermi_level_per_eV_per_atom_of_its_element": {"Ca 3d": 0.41, "Ag 4d": 0.046, "In 5s": 0.065, "In 5p": 0.4}}, "ground_state": {"method": "r²SCAN", "program": "our DFT code", "energy_above_hull_meV_per_atom": 36, "magnetic_order": "none"}, "notes_on_the_results": {"notes": ["Within 1.5 eV of the Fermi level the density of states, per eV and atom and averaged over about 0.1 eV, is highest (0.44) at −0.85 eV. Within 1.5 eV of the Fermi level it is lowest (0.36) at −0.20 eV."]}, "run_times": {"this_property": ["Our DFT code, r²SCAN single point with density of states, 2 runs (14 atoms, 9×9×9 k-mesh, 16×16×16 k-mesh for the density of states): 3.9 to 4.2 min each on 16 vCPUs (AMD EPYC).", "Of these, the runs added for the analysis of the shells (methods run: r²SCAN) used 66 vCPU-minutes.", "Of these, the runs added for the analysis of the Fermi level (methods run: r²SCAN) used 62 vCPU-minutes.", "A calculation may also rest on runs that weren't added for it."]}}